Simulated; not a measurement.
{"formula": "TiGe2O6", "space_group": "C2/c", "property": "point defect", "of": {"defect": "F on O's site", "site": ["O", "8f", 0.1346, 0.4768, 0.9442]}, "method": {"name": "HSE06 supercell at one k-point, with the atoms held where r²SCAN left them after a search in PBEsol, and corrected for its size", "program": "VASP 6.6.1, with our DFT code for the band gap and the permittivities, and pydefect 0.10.1 for the correction", "known_error": "Twenty donors' levels were 0.13 eV from measured ones on average, but the eight deeper than 0.1 eV were 0.3 off and the worst 1.2."}, "notes": ["Only the nearest neighbours are listed, so longer bonds may be left out.", "In such a compound of Ti, HSE06's gap may be too wide as well as too narrow, and the levels' depths err with it.", "The remaining notes are on the crystal's structure and ground state.", "In a wide-gap oxide of Ti, V, Nb, Ta, Mo or W, the gap in r²SCAN is typically 0 to 15% below the measured edge of absorption, by our tests."], "caution": "Some of these results are doubtful; see the notes after them.", "structure": {"cell": {"a": 9.968, "b": 8.89, "c": 5.554, "beta": 109.84}, "sites": [["Ti", "4e", 0, 0.1019, 0.25], ["Ge", "8f", 0.2049, 0.4139, 0.2571], ["O", "8f", 0.1075, 0.0681, 0.6252], ["O", "8f", 0.1346, 0.4768, 0.9442], ["O", "8f", 0.1418, 0.23, 0.2448]], "relaxed_in": "r²SCAN", "starting_structure": "a calculated one from the Alexandria database"}, "values": {"host_band_gap_eV": 5.13, "stable_charges": null, "transition_levels": [{"charges": "+1/-1", "above_valence_band_eV": null, "below_conduction_band_eV": null}]}, "ground_state": {"method": "r²SCAN", "program": "our DFT code", "energy_above_hull_meV_per_atom": 51, "magnetic_order": "none"}, "notes_on_the_results": {"notes": ["Charges from +1 to −1 were calculated, in a supercell of 72 atoms whose images lie 10.0 Å apart. There, at one mean-value k-point, away from Γ, VASP relaxed 13 defect structures with PBEsol, and then, with r²SCAN, the best at each charge that the defect held. A relaxation stops, often at its first step in the second functional, once it is predicted to gain under 4 meV more in the first or 8 meV in the second, and that gain is counted. One that runs out of steps may have up to 50 meV left. The size correction (after Kumagai and Oba) uses a static permittivity of 9.3 to 13.0 by axis. Of three sites it is on the one that is lowest at a charge of +1, by 0.01 and 0.28 eV in PBEsol. Its other charges were started only there, and on another site its levels may differ.", "VASP then ran HSE06 on four of the defect's structures and on the perfect cell, with the atoms held. Those are the states that were stable in r²SCAN or might become so, and the hybrid hasn't tested any other charge. The valence-band top is the perfect cell's highest level, moved by r²SCAN's step from its k-point to the true top, and the gap of 5.1 eV is HSE06's by our DFT code.", "The study in r²SCAN has these doubts. At a charge of −1, but for the move of the conduction-band bottom to HSE06's, electrons are bound hardly more deeply than in the perfect crystal, if at all, and may lie on the host. So that charge isn't counted. Whether a charge more negative than +1 is stable isn't known, since that turns on an energy that this method can't give. The hybrid ran only on its structures, so a level beside a charge of −1 isn't settled here either.", "As the Fermi level rises through the gap, the defect's charge seems to go from +1 to −1. (+1/−1) isn't settled, and came out 4.10 eV above the valence-band top and 1.03 eV below the conduction-band bottom. It takes more than one electron at once (negative U), and there the charge 0 lies 0.22 eV higher.", "Counting from the valence-band top, the study from r²SCAN's energies, in the same gap, has (+1/−1) at 3.95 eV. Not all of that study's levels are settled.", "At a charge of +1, it has 2 Ge at 1.80 to 2.11 Å, where O had 2 Ge at 1.73 Å, and lies 0.3 Å off the site. At a charge of −1, it has 1 Ge at 1.84 Å, where O had 2 Ge at 1.73 Å (of which 1 Ge is now 2.63 Å away), and lies 1.7 Å off the site."]}, "run_times": {"this_property": ["Our DFT code, r²SCAN single point (18 atoms, 36 k-points): 8 s on 4 vCPUs (AMD EPYC).", "Our DFT code, HSE06 single point with band energies (18 atoms, 30 k-points, bands at 3 k-points): 69 s on 16 vCPUs (AMD EPYC).", "Our DFT code, r²SCAN single point with band energies (18 atoms, 90 k-points, bands at 4 k-points): 14 s on 4 vCPUs (AMD EPYC).", "Our DFT code, r²SCAN DFPT Γ-point phonons, permittivity and Born charges with their ground state (18 atoms, 36 k-points, further k-points of its own for the field's response): 34 s on 16 vCPUs (AMD EPYC).", "pydefect, finite-size charge corrections, 22 runs: 1 to 4 s each on 4 vCPUs (AMD EPYC), summing to 47 s.", "Its runs, timed or not, include those on the perfect crystal, and the semilocal search for the defect's structures."]}}